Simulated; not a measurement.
{"property": "capture of carriers at a defect's level", "host": "β-Si₃N₄", "formula": "Si3N4", "space_group": "P6_3/m", "defect": "Y on a site of Si", "symbol": "Y_Si", "level": "(+1/0)", "series": ["Capture at the levels of Y_Si in β-Si₃N₄", "Capture at the (+1/0) level of Y_Si in β-Si₃N₄, alone and with a neighbouring defect", "Capture at the (+1/0) level of defects on a site of Si in β-Si₃N₄", "Capture at the (+1/0) level of Y on a cation's site, in several hosts"], "method": "Every value is calculated by DFT, and not measured, in our plane-wave PAW DFT code. Each is under its method's name: the screened hybrid HSE06; DD-r²SCAN, which is r²SCAN with a share of 1/ε∞ = 0.248 of unscreened exact exchange; the middle-range hybrid HISS; or plain r²SCAN, whose gap is too narrow. The cell has 168 sites, on r²SCAN's lattice, with one mean-value k-point and smooth cutoffs centred on 480 eV (HSE06 and HISS) and 510 eV (DD-r²SCAN and r²SCAN). Each charge's start came from a search of many sites, shapes and spins in r²SCAN and HSE06. HSE06 relaxed those starts. To find two states that a downhill path joins, one charge's structure is then given the other charge and relaxed. Each method relaxed both states at those spins, and followed each along the line through the minima, with closed shells kept unpolarised. Lower electronic states were searched for at both minima's structures, and not at the other points. The points take a looser SCF tolerance than the default, which moved a test's energy by under 0.2 meV. Where the carrier leaves its orbital on the defect, the difference of the two curves is extended as a straight line. Levels have Kumagai and Oba's correction (Phys. Rev. B 89, 195205), and count from that method's own band edges. The ions beyond the cell are added, as a second vibration that a point charge displaces, to the relaxation energies, Huang–Rhys factors, light, barriers and cross-sections. Cross-sections follow Alkauskas, Yan and Van de Walle (Phys. Rev. B 90, 075202), on each method's anharmonic curves. All take HSE06's electron–phonon coupling with the bands within 26 meV of the edge, uncorrected for the cell's charge, and a point charge's Sommerfeld factor at HSE06's harmonic mean mass. That analysis is by our own code. There is no spin–orbit coupling, dispersion term, vibrational entropy or narrowing of the gap by vibrations.", "lab_check": {"result": "This kind missed most of the marks that were set before it was compared with measurements. Only its levels passed. The figures are HSE06's, mostly for Si, Ge and GaN, and no gate oxide or silicon nitride was checked.", "levels": "Passed in HSE06 and DD-r²SCAN, and missed in the other two. 55 of 57 were found, and missed by 0.13 eV on average (10% of the gap), and by up to 0.67. DD-r²SCAN's missed by 0.13, HISS's by 0.18 and r²SCAN's by 0.28. Differences within a host missed by 0.14 eV, which is 90% of their mean size, though those over 0.2 eV had the right sign in 93% of pairs. The only three in oxides (Ga₂O₃ and ZnO) were all about 0.4 eV too shallow (34 to 71% of their depth). HSE06's gaps of GaN and AlN are 8% too narrow, and the other hybrids' 5 to 16% too wide. Oxides' gaps may be further off.", "relaxation_energies": "Missed. 20 were too large by 0.17 eV on average (53% of the measured mean), as an offset and not a factor, and the other hybrids' were larger still. In GaN about 0.07 eV of that comes from how the measured ones are defined. Changes within a host were good to 28%, and those over 0.1 eV had the right sign in 96% of pairs. Ten phonon energies were 37% too low, largely as they leave out the ions beyond the cell.", "light": "Missed. All 16 energies were too low, by 0.45 eV on average (17%; DD-r²SCAN's missed by 12% and HISS's by 11%) and by up to 1.3 in ZnO, though changes over 0.2 eV within a host all had the right sign. Ten widths in GaN were within 11% on average, but their order was unreliable.", "cross_sections": "Missed badly. 30 of 44 got a value. The 16 that release under three times their relaxation energy were off by a median factor of 10, and by up to 10⁵. The other 14 were off by a median factor of about 6,000, and by up to 10¹⁰ or more, nearly all too low, as were all 7 at attractive centres.", "barriers": "Missed. The cross-sections' own had a value for only 11, which missed by 0.02 eV on average, or as much as their size. Of the 16 classical barriers on the curves, 8 were under 0.1 eV, and the rest were 0.12 to 2.3 eV. So a high barrier or a small cross-section here doesn't show that the real capture is slow."}, "known_error": "A random sample, of 69 levels of 25 defects, was repeated in HSE06 in a cell about twice as large, at one k-point. In gaps over 2 eV the levels moved by 0.3% of the gap on average, the relaxation energies by 1.5% of their mean and the barriers by 5% of theirs. In narrower gaps those were 1.3%, 7% and 27%, the last mostly in a few cases. Cross-sections typically moved under twofold, but at worst by over 10⁵ (in Ge). By the later, fuller set of those repeats, about one in nine distances between the minima, and one in seven Huang–Rhys factors, moved by 10% or more. Searching 26 crossings in all coordinates changed their barriers by about 20% of their mean, and lowered 5 by over 0.1 eV. In a small cell, VASP's HSE06 repeated 172 sums of the two relaxation energies to 0.3% of their mean in the wider gaps, and to 0.5% in the narrower. In one more it ended in another electronic state, and was 55% higher. A barrier that rests on an extended curve is rough. Searching 47 defects again, with three times the random moves, found a state that was over 0.1 eV lower at 5 of their 154 stable charges (3%), all in oxides.", "definitions": "Q is the mass-weighted distance along the straight line from the higher charge's minimum (x = 0) to the lower's (x = 1). A charge's relaxation energy is its energy at the other's structure above its own minimum. Its phonon energy is from the cell's curvature along Q about that minimum, and its Huang–Rhys factor counts the phonons in its relaxation. A barrier on the curves is the least classical energy at which the two states meet, with the carrier at its band's edge. Tunnelling or a crossing off the line can make a real activation energy far lower, and a repulsive centre's field adds to it. Marcus's is (released − λ)²/4λ, for the mean relaxation energy λ, where the two are within twofold. A capture is inverted if it releases more than the final charge's relaxation energy. Light's energies are vertical ones, between the level and that band's edge. They're given where they lie in the gap and both charges keep the carrier on the defect, and don't show that it glows. A width is at half height, for a Gaussian. It takes one vibration along the line for all those in the cell, and so is narrower than they would give wherever soft and stiff ones both take part. A cross-section is for direct capture by many phonons alone, into one final structure, and is the coefficient over √(3kT/m), with the density-of-states mass. It leaves out capture through excited or hydrogen-like states, other vibrations, Auger capture and light, so a real one can be far larger. The carrier is taken to be in its band, though many oxides trap holes by themselves. A host's atom between the sites, with an empty site beside it, has sometimes just swung aside by about 1 Å, with its bonds whole. A small v is a vacancy.", "notes_with_values_in_HSE06_unless_they_name_another_method": ["Some of these results are doubtful; see the notes after them."], "band_gap_eV": {"HSE06": 5.77, "DD-r²SCAN": 6.95, "HISS": 6.62, "r²SCAN": 4.99}, "level_above_valence_band_eV": {"HSE06": 0.34, "DD-r²SCAN": 0.85, "HISS": 0.71, "r²SCAN": -0.1}, "distance_between_the_minima_u½Å": {"HSE06": 1.37, "DD-r²SCAN": 1.42, "HISS": 1.46, "r²SCAN": 1.15}, "longest_move_of_an_atom_Å": {"HSE06": 0.16, "DD-r²SCAN": 0.15, "HISS": 0.15, "r²SCAN": 0.14}, "part_of_each_relaxation_energy_from_ions_beyond_the_cell_eV": 0.21, "states": [{"charge": 1, "net_spin_μB": 2, "structure_in_HSE06": "One Y lies between the sites, with 7 N at 2.20 to 2.91 Å. A 4-fold site of Si is empty, 2.09 Å from the Y.", "relaxation_is_a_rough_one_from_an_extended_curve_in": "r²SCAN", "relaxation_energy_eV": {"HSE06": 0.69, "DD-r²SCAN": 0.81, "HISS": 0.89, "r²SCAN": 0.55}, "phonon_energy_meV": {"HSE06": 48, "DD-r²SCAN": 51, "HISS": 52, "r²SCAN": 45}, "Huang_Rhys_factor": {"HSE06": 12.0, "DD-r²SCAN": 13.0, "HISS": 15.0, "r²SCAN": 9.1}}, {"charge": 0, "net_spin_μB": 1, "structure_in_HSE06": "One Y lies between the sites, with 7 N at 2.18 to 2.94 Å. A 4-fold site of Si is empty, 2.08 Å from the Y.", "relaxation_energy_eV": {"HSE06": 0.89, "DD-r²SCAN": 1.01, "HISS": 1.09, "r²SCAN": 0.67}, "phonon_energy_meV": {"HSE06": 55, "DD-r²SCAN": 58, "HISS": 60, "r²SCAN": 54}, "Huang_Rhys_factor": {"HSE06": 14.0, "DD-r²SCAN": 15.0, "HISS": 16.0, "r²SCAN": 10.0}}], "electron_capture": {"reaction": "Y_Si(+1) + e⁻ → Y_Si(0)", "centre": "attractive", "energy_released_eV": {"HSE06": 5.43, "DD-r²SCAN": 6.1, "HISS": 5.91, "r²SCAN": 5.09}, "barrier_rests_on_an_extended_curve_in": "HSE06, DD-r²SCAN, HISS and r²SCAN", "barrier_on_the_curves_eV": {"HSE06": "over 2.5", "DD-r²SCAN": "over 2.5", "HISS": "over 2.5", "r²SCAN": "over 2.5"}, "Marcus's_barrier_eV": {"HSE06": "over 2.5", "DD-r²SCAN": "over 2.5", "HISS": "over 2.5", "r²SCAN": "over 2.5"}, "emitted_light_eV": {"HSE06": 4.53, "DD-r²SCAN": 5.09, "HISS": 4.82, "r²SCAN": 4.42}, "its_width_at_0_K_eV": {"HSE06": 0.62, "DD-r²SCAN": 0.66, "HISS": 0.68, "r²SCAN": 0.56}, "absorbed_light_that_frees_the_carrier_eV": {"DD-r²SCAN": 6.91}, "doubts_on_the_cross_section": "In HSE06 the capture releases over three times its relaxation energy, where one vibration gives far too little, and other routes usually take over. An attractive centre often captures much faster through its hydrogen-like states.", "direct_multiphonon_cross_section_at_300_K_cm²": {"HSE06": "under 1e-24", "DD-r²SCAN": "under 1e-24", "HISS": "under 1e-24", "r²SCAN": "under 1e-24"}, "in_HSE06": {"coupling_eV_per_u½Å": 0.0088, "coupling_taken_at": "Y_Si(0)", "Sommerfeld_factor_at_300_K": 14.0}}, "hole_capture": {"reaction": "Y_Si(0) + h⁺ → Y_Si(+1)", "centre": "neutral", "energy_released_eV": {"HSE06": 0.34, "DD-r²SCAN": 0.85, "HISS": 0.71, "r²SCAN": -0.1}, "barrier_rests_on_an_extended_curve_in": "DD-r²SCAN", "barrier_on_the_curves_eV": {"HSE06": 0.05, "DD-r²SCAN": 0.0, "HISS": 0.01}, "Marcus's_barrier_eV": {"HSE06": 0.06, "DD-r²SCAN": 0.0, "HISS": 0.02, "r²SCAN": 0.21}, "absorbed_light_that_frees_the_carrier_eV": {"HSE06": 1.23, "DD-r²SCAN": 1.87, "HISS": 1.8, "r²SCAN": 0.57}, "direct_multiphonon_cross_section_at_300_K_cm²": {"HSE06": 3e-16, "DD-r²SCAN": 1.5e-15, "HISS": 1.1e-15, "r²SCAN": 3.2e-19}, "its_range_among_the_hybrids_in_decades": 0.7, "in_HSE06": {"coupling_eV_per_u½Å": 0.017, "coupling_taken_at": "Y_Si(+1)", "Sommerfeld_factor_at_300_K": 1.0, "coefficient_at_300_K_cm³_per_s": 3.4e-09, "cross_section_cm²": {"150 K": 3.9e-16, "450 K": 2.6e-16}, "its_activation_energy_near_300_K_eV": -0.01}}, "agreement_between_methods": {"the_level_lies": {"in the gap's lower half": "HSE06, DD-r²SCAN and HISS", "outside the gap": "r²SCAN"}, "the_lower_barrier_on_the_curves_is": {"the hole's": "HSE06, DD-r²SCAN, HISS and r²SCAN"}, "the_electron's_capture_is": {"inverted": "HSE06, DD-r²SCAN, HISS and r²SCAN"}, "the_hole's_capture_is": {"not inverted": "HSE06, HISS and r²SCAN", "inverted": "DD-r²SCAN"}, "range_of_λ_among_the_hybrids_as_percent_of_its_mean": 22}, "atoms_in_HSE06": {"orbital_that_takes_the_carrier": "By Löwdin's projections at x = 0.5 and one k-point, which can make like atoms differ, it has 67% on N4 (mostly p) and 10% on N9 (mostly p), and 3% on the half of the atoms that is furthest from the defect.", "columns": "atom | place at x = 0, in Å from the defect's middle | move to x = 1, in Å | moments at x = 0 and 1, in μB | Bader charges likewise", "nearest_atoms": ["Y1 | -0.94 0.47 0.00 | 0.02 0.00 0.00 | 0.00 0.00 | 2.10 2.09", "N1 | -0.49 -1.69 0.00 | -0.05 0.01 0.00 | 0.03 0.00 | -2.25 -2.26", "N2 | 0.68 0.62 1.55 | -0.02 0.01 0.02 | 0.01 0.00 | -2.27 -2.26", "N3 | 0.68 0.62 -1.55 | -0.02 0.01 -0.02 | 0.01 0.00 | -2.27 -2.26", "N4 | 2.51 -1.67 0.00 | -0.12 0.10 0.00 | 1.31 0.68 | -1.17 -1.68", "N5 | -2.80 -1.24 1.44 | -0.02 -0.01 0.01 | 0.00 0.00 | -2.38 -2.39", "Si1 | 4.04 -0.74 0.00 | -0.11 -0.07 0.00 | 0.06 0.05 | 3.19 3.19", "Si2 | 2.05 -3.38 0.00 | 0.05 0.12 0.00 | 0.06 0.05 | 3.19 3.19", "N6 | 3.73 0.92 0.00 | 0.02 -0.01 0.00 | 0.01 0.00 | -2.38 -2.39", "N7 | 1.28 -3.78 -1.47 | 0.02 0.03 0.01 | 0.01 0.01 | -2.39 -2.39", "N8 | 1.28 -3.78 1.47 | 0.02 0.03 -0.01 | 0.01 0.01 | -2.39 -2.39", "N9 | 3.68 -3.98 0.00 | 0.01 -0.04 0.00 | 0.10 0.00 | -2.32 -2.40"]}, "curves_in_HSE06": {"columns": "x | Q in u½Å | the cell's energy in eV above its own minimum, of Y_Si(+1) | of Y_Si(0). Brackets mark a point that the curve leaves out, as one charge's electrons are changing their state there or before it, and a dash one that wasn't obtained.", "points": ["-2.21 | -3.04 | 2.593 | –", "-1.62 | -2.23 | 1.398 | –", "-1.07 | -1.46 | 0.603 | (2.606)", "-0.53 | -0.72 | 0.145 | 1.584", "0.00 | 0.00 | 0.000 | 0.687", "0.25 | 0.34 | 0.032 | 0.388", "0.50 | 0.69 | 0.126 | 0.173", "0.75 | 1.03 | 0.278 | 0.043", "1.00 | 1.37 | 0.484 | 0.000", "1.45 | 1.99 | (0.639) | 0.139", "1.94 | 2.66 | – | 0.595", "2.44 | 3.36 | – | 1.388", "3.00 | 4.12 | – | 2.564"]}, "host_crystal": {"primitive_cell_Å": ["0.0000 0.0000 -2.9061", "3.8027 -6.5865 0.0000", "-7.6055 0.0000 0.0000"], "supercell_matrix": [[0, 2, 1], [0, 1, -1], [-4, -1, 0]], "nearest_image_Å": 13.2, "means_over_directions_in_r²SCAN": {"optical_permittivity": 4.02, "static_permittivity": 7.75, "mean_longitudinal_optical_phonon_meV": 130}, "masses_of_one_band_and_valley_in_HSE06": {"electron": {"density_of_states": 0.71, "harmonic_mean": 0.47}, "hole": {"density_of_states": 1.0, "harmonic_mean": 0.96}}}, "notes_on_the_results": {"notes_with_values_in_HSE06_unless_they_name_another_method": ["In Y_Si(+1), Y has left its site.", "In Y_Si(0), Y has left its site.", "In r²SCAN the level lies outside the gap, so one of the two charges would give up its carrier to a band."]}, "run_times": ["HSE06 relaxation and search for lower electronic states in our DFT code, 2 runs (168 atoms): 26 to 27 s each on one H200.", "HSE06 relaxation and search for lower electronic states in our DFT code (168 atoms): 24 s on one H100.", "HSE06 in our DFT code: both charges' relaxations, the points of both curves, and the searches for lower electronic states (168 atoms): 159 s on one H200.", "HSE06 relaxation of the perfect supercell, and band edges in the primitive cell, in our DFT code (168 atoms): 27 s on one H200.", "HSE06 electron–phonon couplings with the band edges in our DFT code (168 atoms): 125 s on one H200.", "DD-r²SCAN in our DFT code: both charges' relaxations, the points of both curves, and the searches for lower electronic states (168 atoms): 228 s on one H200.", "DD-r²SCAN relaxation of the perfect supercell, and band edges in the primitive cell, in our DFT code (168 atoms): 17 s on one H200.", "HISS in our DFT code: both charges' relaxations, the points of both curves, and the searches for lower electronic states (168 atoms): 239 s on one H200.", "HISS relaxation of the perfect supercell, and band edges in the primitive cell, in our DFT code (168 atoms): 37 s on one H200.", "r²SCAN in our DFT code: both charges' relaxations, the points of both curves, and the searches for lower electronic states (168 atoms): 499 s on 32 vCPUs (AMD EPYC).", "r²SCAN relaxation of the perfect supercell, and band edges in the primitive cell, in our DFT code (168 atoms): 12 s on 32 vCPUs (AMD EPYC)."]}